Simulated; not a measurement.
{"formula": "Zn4Se3S", "space_group": "R3m", "property": "second-order optical susceptibility", "method": {"name": "r²SCAN perturbation theory to third order, for the electrons at low frequency with the ions held", "program": "The DFT code, with our own scripts for the figures over directions", "known_error": "In our tests on 17 crystals with gaps over 1.5 eV in r²SCAN, a main entry was typically 15% from the one measured with infrared light and at worst 3 times it, in NaNO₂, and small entries were far rougher."}, "notes": ["The response has local fields but no excitons, and keeps r²SCAN's own gap, which is about 1.9 eV on its k-mesh, though a mesh can miss the band edges.", "d is half of χ⁽²⁾, in Voigt's notation with x along a and z along c. Symmetry, and Kleinman's at low frequency, gives the entries that aren't listed, and all change sign in the inverted crystal.", "A powder's d is Kurtz and Perry's root mean square over orientations, which ignores phase matching. The largest d is a size, without its sign.", "The remaining notes are on the crystal's structure and ground state.", "The gap in r²SCAN is typically 20 to 30% too narrow, by our tests."], "values": {"powder_d_pm_per_V": 15.8, "largest_d_with_pump_and_harmonic_polarised_alike_pm_per_V": 22.5, "light_polarised_for_that_d": "along c", "d_pm_per_V": {"d33": 22.5, "d22": 15.4, "d31": -10.4}, "refractive_indices_for_light_polarised": {"across c": 2.484, "along c": 2.48}, "miller_ratio_pm_per_V": 0.115}, "structure": {"cell": {"a": 3.957, "c": 38.791}, "sites": [["Zn", "3a", 0, 0, 0], ["Zn", "3a", 0, 0, 0.2482], ["Zn", "3a", 0, 0, 0.4966], ["Zn", "3a", 0, 0, 0.7448], ["Se", "3a", 0, 0, 0.3114], ["Se", "3a", 0, 0, 0.5598], ["Se", "3a", 0, 0, 0.8081], ["S", "3a", 0, 0, 0.0602]], "relaxed_in": "r²SCAN", "starting_structure": "a calculated one from the Alexandria database"}, "ground_state": {"method": "r²SCAN", "program": "dft", "energy_above_hull_meV_per_atom": 9, "magnetic_order": "none"}, "notes_on_the_results": {"notes": ["Miller's ratio is the powder's d over the cube of the mean linear susceptibility. The run bounds its own numerical error at 0.01 pm/V in an entry of d."]}, "run_times": {"this_property": ["r²SCAN DFPT Raman tensors and χ⁽²⁾ with their ground state (8 atoms, 64 k-points, 432-point k-mesh for the density and further k-points of its own for the field's response): 4.7 min on 16 vCPUs (AMD EPYC)."]}}